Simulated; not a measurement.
{"formula": "Co3(BO3)(PO4)", "space_group": "Cm", "property": "orbital make-up of the electronic states", "method": {"name": "r²SCAN+U (U = 2.3 eV on Co), with Löwdin's projections of the states", "program": "our DFT code", "known_error": "In our tests on eleven compounds of Cr to Ni, VASP's U, which acts on other orbitals than our DFT code's, gave the d states 1 to 9 points more of the valence edge, in one made the lowest empty state another band's, and moved the d states' centre up by up to 0.4 eV and the anion's p down by up to 0.6 in the five where those were compared, while another choice of orbitals often changes a share by 10 to 60% of itself."}, "notes": ["Our DFT code projects the states on free atoms' orbitals, made orthogonal by Löwdin's method, and our own script averages over energy, so counts and shares are approximate.", "A shell's centre is the mean energy of the middle 80% of its filled states, over all its element's atoms, and its marks are the means around their 10% and 90% points. Its count includes its share of the bonds, so a formally empty shell has one too.", "What a shell has below the lowest energy that is counted, as in the 2s bands of N, O and F, is left out, so its count can be short.", "Energies are from the valence-band top, and states are counted down to −12 eV. A shell may have gaps between its marks, so its centre is a mean and needn't be a level. Weight in a distant band can pull a mark far out, and the centre too.", "The U lowers the filled states of the shell that it acts on and raises the empty ones, so these figures depend on its size.", "The shares of the highest filled and the lowest empty state are means over any states that are degenerate with them. Those within 0.3 eV can differ, since a flatter band nearby can outweigh that state.", "The rest of the states lies in shells that aren't named, such as most elements' outer s, or in no orbital, as between the atoms. Most metals' empty p shells aren't projected on, so their neighbours' counts and shares take in part of that weight.", "The remaining notes are on the crystal's structure and ground state.", "In our tests on oxides, the gap in r²SCAN with a U missed measured ones by 0.5 eV on average, and was about as often too wide as too narrow.", "r²SCAN+U can choose the wrong magnetic order, or give one to a crystal that really has none."], "caution": "The crystal's structure or ground state is in some doubt; see the notes after the results.", "values": {"filled_shells": {"Co 3d": {"electrons_per_atom": 7.2, "centre_eV": -2.51, "lower_mark_eV": -5.4, "upper_mark_eV": -0.4}, "B 2p": {"electrons_per_atom": 1.0, "centre_eV": -5.24, "lower_mark_eV": -6.7, "upper_mark_eV": -2.4}, "P 3p": {"electrons_per_atom": 1.0, "centre_eV": -5.85, "lower_mark_eV": -7.1, "upper_mark_eV": -2.8}, "O 2p": {"electrons_per_atom": 5.1, "centre_eV": -3.74, "lower_mark_eV": -7.0, "upper_mark_eV": -0.9}}, "shares_within_0.3_eV_of_the_valence_band_top_percent": {"Co 3d": 60, "O 2p": 38, "the rest": 2}, "shares_within_0.3_eV_of_the_conduction_band_bottom_percent": {"Co 3d": 94, "O 2p": 3, "the rest": 2}, "shares_of_the_highest_filled_state_percent": {"Co 3d": 62, "O 2p": 36, "the rest": 1}, "shares_of_the_lowest_empty_state_percent": {"Co 3d": 95, "O 2p": 3, "the rest": 2}}, "structure": {"cell": {"a": 9.823, "b": 12.694, "c": 4.899, "beta": 119.7}, "sites": [["Co", "4b", 0, 0.1106, 0], ["Co", "4b", 0.0176, 0.3578, 0.0544], ["Co", "4b", 0.1921, 0.2457, 0.693], ["B", "4b", 0.3593, 0.2829, 0.3561], ["P", "2a", 0.1898, 0, 0.693], ["P", "2a", 0.6527, 0, 0.7145], ["O", "2a", 0.044, 0, 0.7344], ["O", "2a", 0.1403, 0, 0.3417], ["O", "2a", 0.5669, 0, 0.9072], ["O", "2a", 0.8315, 0, 0.9358], ["O", "4b", 0.1061, 0.4002, 0.5111], ["O", "4b", 0.209, 0.2797, 0.1096], ["O", "4b", 0.2864, 0.0997, 0.8502], ["O", "4b", 0.3888, 0.2781, 0.6622], ["O", "4b", 0.4845, 0.2858, 0.3001]], "relaxed_in": "r²SCAN+U (U = 2.3 eV on Co)", "starting_structure": "a measured one from the Crystallography Open Database"}, "ground_state": {"method": "r²SCAN+U", "program": "our DFT code", "energy_above_hull_meV_per_atom": 5, "magnetic_order": "antiferromagnetic"}, "notes_on_the_results": {"notes": ["The remaining notes are on the crystal's structure and ground state.", "The electrons with a U may settle in several states, and this is the lowest that a search found in this cell."]}, "run_times": {"this_property": ["Our DFT code, r²SCAN+U single point with density of states (48 atoms, 48 k-points, 448-point k-mesh for the density of states, spin-polarised): 6.2 min on 16 vCPUs (AMD EPYC)."]}}